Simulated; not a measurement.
{"formula": "LiBiO2", "space_group": "P4/nmm", "property": "spin–orbit splittings at the band edges", "method": {"name": "r²SCAN with spin–orbit coupling", "program": "dft", "known_error": "In our tests on 11 semiconductors with no atom heavier than tellurium, r²SCAN's split-off energies were typically 5% under the measured ones (in Carrier and Wei, arXiv:cond-mat/0403409), while its gaps are usually too narrow, and its spin splittings have had only one test against measurement (Sakano et al., arXiv:1205.3005)."}, "notes": ["The bands, and so the gap, were made self-consistent with spin–orbit coupling, with no atom moved.", "The crystal has an inversion, which with time reversal keeps every level twofold, so no band's spins are split.", "The remaining notes are on the crystal's structure and ground state.", "A real form can lie above another if it is made at high pressure or temperature. DFT can also misrank two forms, as r²SCAN puts rutile above anatase, and hcp Co above bcc.", "The gap in r²SCAN+rVV10 is typically 20 to 30% too narrow, by our tests.", "With spin–orbit coupling a gap in r²SCAN+rVV10 is usually too narrow, so it needn't be nearer the real one than the gap without."], "values": {"r²SCAN_gap_without_the_coupling_eV": 1.31, "r²SCAN_gap_with_the_coupling_eV": 1.03, "valence_spin_splitting_meV": 0, "valence_spin_splitting_coefficient_α_eV_Å": 0, "conduction_spin_splitting_meV": 0, "conduction_spin_splitting_coefficient_α_eV_Å": 0}, "structure": {"origin_choice": 2, "cell": {"a": 3.431, "c": 9.322}, "sites": [["Li", "2a", 0.75, 0.25, 0], ["Bi", "2c", 0.25, 0.25, 0.3125], ["O", "2c", 0.25, 0.25, 0.0955], ["O", "2c", 0.25, 0.25, 0.6861]], "relaxed_in": "r²SCAN+rVV10", "starting_structure": "a calculated one from the Materials Project"}, "ground_state": {"method": "r²SCAN+rVV10", "program": "dft", "energy_above_hull_meV_per_atom": 61, "magnetic_order": "none"}, "notes_on_the_results": {"notes": ["Without the coupling, neither edge is a threefold level that lies clear of the other bands, so no split-off energy is given.", "The remaining notes are on the crystal's structure and ground state.", "The crystal lies 61 meV per atom above another structure of this formula, one from the Materials Project in space group C2/c."]}, "run_times": {"this_property": ["r²SCAN single point, 2 runs (8 atoms): 6 s (100 k-points) and 8 s (324 k-points) on 4 vCPUs (AMD EPYC).", "r²SCAN single point with band energies, 5 runs (8 atoms, 100 k-points): from 6 s (bands at 4 k-points) to 9 s (bands at 71 k-points) on 4 vCPUs (AMD EPYC), summing to 34 s.", "r²SCAN+SOC single point with band energies (8 atoms, 100 k-points, with a search for the band edges over many further k-points): 7 s on 16 vCPUs (AMD EPYC).", "Together these used 5.1 vCPU-minutes."]}}